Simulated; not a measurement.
{"series": "Single impacts of Ar on bare W(110), after adding 14.2 O per nm², along the normal, aimed at a point 0.1 Å from the middle of the widest gap between the top atoms", "what_changes": "the impact's energy", "about": "These values are gathered from the members' own records, and the series may have further members that aren't given here. A pair of members is compared in the methods that have both. The methods disagree on it if two put it in opposite orders, each by more than any stated margin, and it's otherwise too close to tell if one is within that margin. Signs are counted likewise. A percentage is null where the mean size is within the margin. Agreement between methods doesn't show that they're right.", "quantities": [{"quantity": "the share of its energy that the projectile takes away, in %", "methods_and_checks": ["Each value is from one trajectory of a neutral atom into a slab at rest, by Born–Oppenheimer dynamics in VASP in the functional that is named. It hasn't been checked against measurements. The periodic cells are small, which can change what leaves and the damage. Such cells were tested against much larger ones with Ar, on a learned potential. Where either cell lost an atom off its top, both lost as many in about 70%. The counts of broken bonds differed by 28% of their mean. Bonds are judged by distance."], "members": [{"member": "15 eV", "note": "In r²SCAN: The Ar is reflected, and keeps 6.31 eV (42.1% of its energy). Nothing else leaves within 273 fs. No bond is left broken or new.", "r²SCAN": 42.1}, {"member": "25 eV", "note": "In r²SCAN: The Ar is reflected, and keeps 4.30 eV (17.2% of its energy). Nothing else leaves within 701 fs. No bond is left broken or new. Its own record lists a doubt.", "r²SCAN": 17.2}]}, {"quantity": "the projectile's greatest depth beneath the host's highest atom, in Å", "methods_and_checks": ["Each value is from one trajectory of a neutral atom into a slab at rest, by Born–Oppenheimer dynamics in VASP in the functional that is named. It hasn't been checked against measurements."], "members": [{"member": "15 eV", "r²SCAN": -1.64}, {"member": "25 eV", "note": "Its own record lists a doubt.", "r²SCAN": -1.23}]}, {"quantity": "the greatest kinetic energy of any of the slab's atoms, in eV", "methods_and_checks": ["Each value is from one trajectory of a neutral atom into a slab at rest, by Born–Oppenheimer dynamics in VASP in the functional that is named. It hasn't been checked against measurements."], "members": [{"member": "15 eV", "r²SCAN": 1.27}, {"member": "25 eV", "note": "Its own record lists a doubt.", "r²SCAN": 3.5}]}, {"quantity": "the potential energy at the step with the greatest force on the projectile, in eV", "methods_and_checks": ["Single points in VASP on structures from one r²SCAN trajectory for each member, counted from the slab at rest and the projectile far away. All the methods share those structures, and what an impact leaves is partly chance, so their agreement doesn't make a jump between members a trend. No such energy has been checked against a measurement."], "members": [{"member": "15 eV", "r²SCAN": 10.9, "r²SCAN+rVV10": 10.64, "PBEsol": 10.08, "RPBE": 11.74}, {"member": "25 eV", "note": "Its own record lists a doubt.", "r²SCAN": 18.92, "r²SCAN+rVV10": 18.66, "PBEsol": 17.77, "RPBE": 19.95}], "agreement": {"margin": 0.2, "all methods": {"on_each_member's_sign": {"agree": 2, "disagree": 0}, "on_each_pair's_order": {"agree": 1, "disagree": 0}}, "r²SCAN+rVV10 against r²SCAN": {"on_each_member's_sign": {"agree": 2, "disagree": 0}, "on_each_pair's_order": {"agree": 1, "disagree": 0}, "mean_difference": -0.26, "mean_absolute_difference_as_percent_of_the_mean_size": 1.7, "mean_absolute_difference_in_changes_between_members_as_percent_of_their_mean_size": 0.0}, "PBEsol against r²SCAN": {"on_each_member's_sign": {"agree": 2, "disagree": 0}, "on_each_pair's_order": {"agree": 1, "disagree": 0}, "mean_difference": -0.985, "mean_absolute_difference_as_percent_of_the_mean_size": 6.6, "mean_absolute_difference_in_changes_between_members_as_percent_of_their_mean_size": 4.1}, "RPBE against r²SCAN": {"on_each_member's_sign": {"agree": 2, "disagree": 0}, "on_each_pair's_order": {"agree": 1, "disagree": 0}, "mean_difference": 0.935, "mean_absolute_difference_as_percent_of_the_mean_size": 6.3, "mean_absolute_difference_in_changes_between_members_as_percent_of_their_mean_size": 2.4}}}]}